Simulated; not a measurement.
{"formula": "CmFePO", "space_group": "P4/nmm", "property": "band gap", "method": {"name": "HSE06, without phonons or spin–orbit coupling", "program": "dft", "known_error": "We have no test on such magnets, and in our tests on four magnetic dioxides of actinides HSE06 missed the measured gap by 0.3 eV on average."}, "notes": ["Whether the gap is direct is judged in the zone of the magnetic cell, which is twice as large as the crystal's primitive cell and folds its bands.", "HSE06 can hold up moments and open a false gap in a compound that is really a metal, as many with one d electron or a mixed valence are.", "HSE06 with spin–orbit coupling isn't set up here for magnets.", "The remaining notes are on the crystal's structure and ground state.", "Nearly all the compounds of Cm from which the hull is built are copies of like elements' compounds, so a missing competing phase is likelier than usual.", "In square sheets of Fe in tetrahedra, r²SCAN gives moments that are too large, and often a gap. Real crystals with such sheets are mostly metals, with smaller moments or, as in FeSe and LiFeAs, no magnetic order.", "r²SCAN can give a metal moments that are too large, or that the real one lacks, and can choose the wrong order."], "caution": "The crystal's structure or ground state is in some doubt; see the notes after the results.", "structure": {"origin_choice": 2, "cell": {"a": 3.892, "c": 8.359}, "sites": [["Cm", "2c", 0.25, 0.25, 0.3536], ["Fe", "2a", 0.75, 0.25, 0], ["P", "2c", 0.25, 0.25, 0.8522], ["O", "2b", 0.75, 0.25, 0.5]], "relaxed_in": "r²SCAN", "starting_structure": "a guess, made by putting other elements into another crystal's structure, with its cell estimated from like compounds, by learned potentials and a fit to DFT's volumes"}, "values": {"band_gap_eV": 0.97, "gap_type": "indirect, but nearly direct", "least_direct_gap_eV": 1.0, "band_gap_with_spin_orbit_eV": null}, "ground_state": {"method": "r²SCAN", "program": "dft", "energy_above_hull_meV_per_atom": 0, "band_gap_eV": 0.0, "band_gap_with_spin_orbit_eV": 0.0, "magnetic_order": "antiferromagnetic", "kind_of_order_is_decided_in_this_method": false}, "notes_on_the_results": {"notes": ["The structure was relaxed as a metal's, since r²SCAN leaves it no gap.", "The remaining notes are on the crystal's structure and ground state.", "In its magnetic order, a distortion strains the crystal by up to 1.0% and shifts atoms by up to 0.01 Å, which is averaged out in the structure that is given.", "Its orders lie further apart than couplings of spins could put them, mostly by their fillings of the 5f orbitals, so the order is in doubt."]}, "run_times": {"this_property": ["HSE06 single point with band energies (16 atoms, 75 k-points, bands at 8 k-points, spin-polarised): 11 min on 16 vCPUs (AMD EPYC).", "PBEsol+U single point (16 atoms, 12 k-points, spin-polarised): 11 s on 4 vCPUs (Intel Xeon).", "HSE06 single point (16 atoms, 75 k-points, spin-polarised): 4.3 min on 16 vCPUs (AMD EPYC).", "Together these used 4.1 vCPU-hours."]}}